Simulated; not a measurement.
{"what": "Modifying a surface, as before an etch: added HF, on bare α-Al₂O₃(1-102)", "coverage": "1 HF molecule in the cell, which is 0.8 per nm², or 1/5 for each (1×1) cell of the unreconstructed face", "series": "The coverage changes, through 1, 2, 5, 8, 10 and 15 in the cell.", "method": "Plane-wave PAW DFT in our DFT code, with a smooth cutoff centred on 570 eV, a Γ-centred 2×2 mesh, a dipole correction, and Gaussian smearing of 0.02 eV, extrapolated to zero. Slabs and gases were relaxed in r²SCAN+rVV10. RPBE, rev-vdW-DF2 and HSE06 are single points on the r²SCAN+rVV10 structures and lattice, and of those only rev-vdW-DF2 has dispersion. The cell keeps the untreated lattice, so a modified layer can be strained. Energies have no zero-point, thermal or spin–orbit terms, and none is a barrier. Each slab's energy had a search for lower electronic states, spin-polarised ones included (a lighter one in HSE06). Each gas is the lowest of a few shapes, in each functional's own lowest spin, which needn't be the measured ground state.", "starting_surface": "Al₆₀O₉₀, over 121.7 Å². The slab was cut from the bulk crystal, with 3 layers of five planes, of which the lowest is held. Its back is bare and relaxed.", "search": "Basin hopping with short anneals, on the learned potentials PET-MAD-XS and PET-MAD-S (1.6), which have no spin, tried 5,036 structures, with the added atoms on the surface, in its bonds and beneath it. The lowest structures with other added elements were also tried here, first on a learned potential. The surface's own atoms could move, but none was added or lost. A structure didn't count if a molecule had come off (but for a hydride that hydrogen bonds hold), if two like added atoms had bonded, if one lay among the held atoms, or if it stood over 6 Å above the starting top. DFT calculated 13 of them and relaxed 4, with PET-MAD-S choosing the optimiser's steps. The lowest in this cell needn't be the real surface's form, nor one that it can reach.", "known_errors": "This surface's values haven't been checked against measurements. On elemental metals, r²SCAN+rVV10 overbound 14 measured adatoms by a mean 12% of their bonds (0.41 eV), and RPBE erred by 5%. Against nine measured enthalpies of reactions among main-group gases, the bare electronic energies were off by a mean 2% (0.16 eV) in r²SCAN+rVV10, 8% in RPBE, 5% in rev-vdW-DF2 and 2% in HSE06. Against four of tungsten's fluorides, which also lack spin–orbit coupling, r²SCAN+rVV10 overbound by a mean 7% (0.9 eV). Removal energies haven't been checked against measurements, and aren't etch rates. They can jump by several eV between coverages, with how well the hole heals. Of about 1,600 whose remaining atoms another calculation also reached, a fifth were over 10% lower with the rest in its lowest known form. RPBE's removal energies can be far below the others'. In one test each on Si, TiN and HfO₂, relaxing the slabs in RPBE at its own volume raised them by 1, 5 and 19% (up to 0.65 eV), which closed under a fifth of that difference. A second search, twice as hard and from another seed, ended over 0.05 eV a cell above or below the first in 3 of 78 plain overlayers, and in 33 of 76 rebuilt layers. Those 33 differed by a median 3% of the mean reaction energy (0.04 eV), and four by over 10%. On the same structures and one k-point, VASP differed from our DFT code by a mean 0.7% in both 173 reaction energies (0.01 eV) and 100 removal energies (0.03 eV).", "lowest_structure_in_r²SCAN+rVV10": "The added atoms lie on the surface, and break none of its back bonds. Still whole: 0 of the 1 HF.", "reaction_energies_eV (negative is downhill)": [{"reaction": "HF(g) → HF(surface, split or whole)", "mean_from_the_starting_surface": {"r²SCAN+rVV10": -2.25, "RPBE": -1.75, "rev-vdW-DF2": -2.08, "HSE06": -1.98}, "methods_on_its_sign": "they agree"}], "the_modified_layer": {"about": "All in r²SCAN+rVV10, as means over each group. For the surface's own atoms, two numbers are the values before and after the modification. Bonds are judged by distance. A back bond joins two of the starting surface's atoms, other than H and terminal groups, and counts as broken once it's 25% longer or another atom has gone into it. ICOHP (more negative for a stronger covalent bond, and not a bond energy) and the bond order ICOBI come from our DFT code's own, still provisional projection, and compare only between bonds of the same elements. Bader's charges are left out where their basins are in doubt. Löwdin's depend on the projection, and show only trends.", "added_atoms": [{"atoms": "1 F, bonded to 1 Al", "height_over_those_Å": 1.41, "Bader_charge_e": -0.88, "Löwdin_charge_e": -0.55, "F–Al": {"length_Å": 1.721, "ICOHP_eV": -6.89, "ICOBI": 0.52}}, {"atoms": "1 H, bonded to 1 O", "height_over_those_Å": 0.62, "Bader_charge_e": 0.66, "Löwdin_charge_e": 0.42, "H–O": {"length_Å": 0.987, "ICOHP_eV": -9.1, "ICOBI": 0.72}}], "lowest_and_highest_added_atom_over_the_starting_top_Å": [0.78, 1.38], "mean_distance_to_the_nearest_like_added_atom_Å": {"H": 10.8, "F": 10.8}, "the_surface's_atoms": [{"atoms": "1 Al, bonded to 1 F of the added atoms", "rise_Å": 0.38, "Bader_charge_e": [2.58, 2.61], "change_of_Löwdin_charge_e": 0.02, "back_bonds_an_atom": {"before": 5.0, "kept": 5.0}, "kept_back_bonds": {"to": "O", "length_Å": [1.87, 1.999], "ICOHP_eV": [-5.0, -3.98], "ICOBI": [0.459, 0.364]}}, {"atoms": "1 O, bonded to 1 H of the added atoms", "rise_Å": 0.16, "Bader_charge_e": [-1.7, -1.54], "change_of_Löwdin_charge_e": 0.16, "back_bonds_an_atom": {"before": 3.0, "kept": 3.0}, "kept_back_bonds": {"to": "Al", "length_Å": [1.845, 2.014], "ICOHP_eV": [-5.51, -3.87], "ICOBI": [0.502, 0.347]}}], "broken_back_bonds_in_the_cell": 0}, "levels_eV": {"about": "The edges are the highest filled and lowest empty levels on the mesh, from the vacuum over the top face. The whole slab's are often states of its untreated back, so the upper half's take only levels with a third or more of their weight above about the starting slab's middle, and can jump by 1 eV or more as a level crosses that share. They are a thin slab's, which may be surface states, and aren't the bulk's ionisation energy or electron affinity.", "edges": {"r²SCAN+rVV10": {"before": {"whole_slab": [-6.56, -1.76], "upper_half": [-6.56, -1.76]}, "after": {"whole_slab": [-6.78, -2.02], "upper_half": [-6.78, -1.88]}}, "HSE06": {"before": {"whole_slab": [-7.35, -1.57], "upper_half": [-7.35, -1.57]}, "after": {"whole_slab": [-7.59, -1.84], "upper_half": [-7.59, -1.69]}}}, "rise_of_the_vacuum_level_over_the_held_atoms'_potential": {"r²SCAN+rVV10": 0.28, "RPBE": 0.28, "rev-vdW-DF2": 0.27, "HSE06": 0.3}}, "other_structures": {"others_that_r²SCAN+rVV10_relaxed_to_within_0.01_to_0.2_eV_a_cell": 0, "some_with_other_sites_or_bonds (which needn't be the next lowest)": [{"r²SCAN+rVV10_energy_above_this_one_eV_a_cell": 0.58, "added_atoms": "1 F bonded to 1 Al; 1 H bonded to 1 O. Broken bonds of the surface's own: 1."}]}, "structure": {"about": "Relaxed in r²SCAN+rVV10, in Cartesian Å, and without its 80 deepest atoms.", "cell": [[10.798, 0.0, 0.0], [0.674, 11.272, 0.0], [0.0, 0.0, 28.0]], "added": ["F 1.59 4.91 12.37", "H 11.09 5.92 11.77"], "others": ["O 10.75 6.60 11.16", "O 4.15 4.34 11.01", "O 2.20 2.47 11.01", "O 8.82 4.74 11.01", "O 6.39 0.23 10.99", "O 2.41 11.08 10.99", "O 8.34 2.09 10.99", "O 6.60 8.84 10.99", "O 11.26 9.22 10.98", "O 4.62 6.99 10.98", "Al 2.37 4.29 10.97", "Al 5.49 5.49 10.60", "Al 3.08 1.00 10.60", "Al 7.93 10.02 10.60", "Al 9.69 3.24 10.59", "Al 6.61 2.00 10.59", "Al 0.69 11.02 10.59", "Al 4.87 8.76 10.58", "Al 8.98 6.49 10.56", "Al 1.40 7.79 10.54", "O 8.83 8.28 10.09", "O 6.38 3.81 10.09", "O 9.58 10.80 10.09", "O 4.71 1.79 10.08", "O 10.57 1.55 10.07", "O 4.64 10.56 10.07", "O 7.14 6.30 10.06", "O 2.15 6.10 10.06", "O 0.48 4.05 10.05", "O 2.98 8.57 10.04", "Al 4.50 3.51 9.34", "Al 1.30 2.45 9.33", "Al 8.78 1.24 9.32", "Al 10.30 9.15 9.31", "Al 5.44 0.13 9.31", "Al 7.85 4.60 9.31", "Al 3.68 6.87 9.30", "Al 7.02 8.01 9.30", "Al 2.85 10.28 9.30", "Al 0.46 5.69 9.22", "O 0.58 7.67 8.89", "O 9.43 5.89 8.88", "O 2.74 3.64 8.87", "O 4.79 5.45 8.86", "O 7.24 9.95 8.86", "O 6.96 1.37 8.86", "O 2.37 0.94 8.86", "O 8.97 3.19 8.86", "O 1.03 10.38 8.86", "O 5.22 8.14 8.85", "O 5.26 3.23 7.60", "O 7.28 5.05 7.59", "O 9.71 9.56 7.59", "O 9.45 0.97 7.59", "O 7.71 7.73 7.59", "O 4.85 0.54 7.58", "O 3.09 7.31 7.58", "O 0.66 2.80 7.58", "O 3.52 9.99 7.58", "O 1.10 5.48 7.54", "Al 5.46 5.14 7.20", "Al 6.34 1.78 7.20", "Al 8.79 6.27 7.20", "Al 9.66 2.89 7.20", "Al 2.18 4.01 7.19", "Al 3.04 0.65 7.19", "Al 11.21 10.79 7.19", "Al 7.90 9.66 7.19", "Al 4.59 8.53 7.19", "Al 1.28 7.41 7.18"]}, "beyond_DFT": {"method": "The RPA is exact exchange and the random-phase approximation's correlation on PBEsol's orbitals, in our DFT code, as single points without spin on the r²SCAN+rVV10 structures, and rSE adds renormalised single excitations. The slabs have one shifted k-point, or 2×2 where that needed a large correction, and 10 Å or more of vacuum, and the response a cutoff of 200 eV, with our DFT code's own corrections for the mesh and that cutoff. A 2×2 mesh moved three such energies by at most 2%, and six with large corrections by 1 to 22% (about 0.02 eV at most). 400 eV moved three on Si(100) by about 1%. These values haven't been checked against measurements.", "k_mesh": "1×1", "reaction": "HF(g) → HF(surface, split or whole)", "mean_from_the_starting_surface_eV": {"RPA": -2.05, "RPA+rSE": -2.17}}, "second_code": {"method": "r²SCAN+rVV10 single points on the same structures, in our DFT code and in VASP (600 eV), in eV. Both use one k-point, so they compare the codes and aren't converged values.", "HF(g) → HF(surface, split or whole)": {"our DFT code": -2.25, "VASP": -2.26}}, "run_times": ["r²SCAN+rVV10 relaxation of the starting surface in our DFT code, with other functionals' single points (150 atoms): 1,498 s on 16 vCPUs (Intel Xeon).", "r²SCAN+rVV10 relaxations of a gas in our DFT code, with other functionals' single points (2 atoms): 1,851 s on 8 vCPUs (AMD EPYC).", "relaxations with the treatment undone, on the learned potential PET-MAD-S (1.6): 32 s on 16 vCPUs (Intel Xeon).", "HSE06 single points in our DFT code, from r²SCAN+rVV10's states, 2 runs (150 to 152 atoms): 586 to 2,833 s each on 32 vCPUs (Intel Xeon).", "basin hopping on the learned potentials PET-MAD-XS and PET-MAD-S (1.6), 2 runs (152 atoms): 3,021 to 3,272 s each on 16 vCPUs (AMD EPYC).", "r²SCAN+rVV10 relaxations of a coverage's candidates in our DFT code, with other functionals' single points (152 atoms): 1,155 s on 16 vCPUs (AMD EPYC).", "relaxations with a learned potential, and not DFT, 2 runs (152 atoms): 1 s each on one shared H100.", "a look for atoms to remove, on the learned potential PET-MAD-S (1.6): 2 s on 16 vCPUs (Intel Xeon).", "single point with r²SCAN+rVV10 in our DFT code, 2 runs (150 to 152 atoms): 74 to 165 s each on 16 vCPUs (AMD EPYC, Intel Xeon).", "the RPA on PBEsol's orbitals, in our DFT code, 2 runs (150 to 152 atoms): 50 s each on one H100.", "the RPA on PBEsol's orbitals, in our DFT code (2 atoms): 10 s on one H200."]}